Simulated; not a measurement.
{"formula": "CaGeF6", "space_group": "R-3", "property": "lattice thermal conductivity", "of": {"temperature_K": 300}, "method": {"name": "the phonons' Boltzmann equation with three-phonon, four-phonon and isotope scattering, and wave-like tunnelling between branches, on forces from r²SCAN", "program": "The DFT code, phono3py 4.13 and FourPhonon 1.3, with our own scripts for the force constants", "known_error": "In our test of r²SCAN near 300 K on 7 crystals with such strongly damped phonons, it was typically a factor of 1.4 from the measured value, and mostly too low."}, "notes": ["The crystal is taken as perfectly ordered, and any mixing of its elements on one kind of site, as in a solid solution, would usually lower the conductivity, and greatly if their masses differ widely.", "The conductivity is a mean over directions, for the perfect lattice as it is at 0 K, whether or not that survives to this temperature.", "The force constants were fitted to the forces in 170 randomly displaced supercells, with Born charges found by perturbation theory with r²SCAN.", "The strongest bonds set the cubic forces' share, which says little of a loosely held atom.", "The carriers' medians are weighted by the heat that each mode carries, and that of the free path needn't be the product of the other two. These medians follow whichever modes still carry the heat, so more scattering can raise them.", "Branches are counted from the lowest at each wavevector.", "The phonons' mesh has 1,089 wavevectors, and a listed mode's share of the heat is that of all its equivalent wavevectors together. The modes nearest Γ also stand for the longer waves that the mesh misses, so their shares, and those of the lowest frequencies, depend on the mesh. The four-phonon rates are sampled at random, so the lifetime and share of a mode that is scattered mostly that way can be far off.", "Tunnelling between branches is in the conductivity, and is left out of the shares of the heat and of the medians.", "Wavevectors q are in the reciprocal axes of the conventional cell.", "The remaining notes are on the crystal's structure and ground state.", "The gap of a halide in r²SCAN is typically 25 to 35% too narrow, by our tests."], "caution": "Some of these results are doubtful; see the notes after them.", "structure": {"cell": {"a": 5.294, "c": 14.167}, "sites": [["Ca", "3a", 0, 0, 0], ["Ge", "3b", 0, 0, 0.5], ["F", "18f", 0.0712, 0.3766, 0.0931]], "relaxed_in": "r²SCAN", "starting_structure": "a calculated one from the Open Quantum Materials Database"}, "values": {"conductivity_W_per_m_K": 1.9, "conductivity_by_axis_W_per_m_K": {"a": 1.6, "b": 1.6, "c": 2.3}, "isotopically_pure_conductivity_W_per_m_K": 1.9, "conductivity_in_100_nm_grains_W_per_m_K": 1.6, "conductivity_by_axis_within_one_100_nm_grain_W_per_m_K": {"a": 1.5, "b": 1.5, "c": 1.9}, "frequency_below_which_heat_is_carried_in_100_nm_grains_cm-1": {"50%": 47, "90%": 348}, "percent_of_heat_by_the_lowest_three_branches_in_100_nm_grains": 61, "lattice_thermal_diffusivity_mm2_per_s": 0.8, "isochoric_heat_capacity_MJ_per_m3_K": 2.34, "heat_carriers": {"median_free_path_nm": 8.9, "median_speed_km_per_s": 2.4, "median_lifetime_ps": 3.6, "percent_of_heat_capacity_that_carries_half_the_heat": 0.97}, "frequency_below_which_heat_is_carried_cm-1": {"50%": 40, "90%": 334}, "percent_of_heat_by_frequency_cm-1": {"0 to 50": 61, "50 to 100": 8, "100 to 150": 4, "150 to 200": 5, "200 to 250": 8, "250 to 300": 2, "300 to 350": 4, "350 to 400": 5, "over 400": 3}, "percent_of_heat_by_branch": {"1": 30, "2": 27, "3": 11, "4": 1, "5": 2, "6": 2, "7 to 24": 28}, "modes_that_carry_the_most_heat": [{"branch": 2, "at": "q = (1/11, 0, 0)", "equivalent_wavevectors": 6, "frequency_cm-1": 18, "speed_km_per_s": 3.8, "lifetime_ps": 21, "percent_of_heat": 6.6}, {"branch": 1, "at": "q = (1/11, 0, 0)", "equivalent_wavevectors": 6, "frequency_cm-1": 12, "speed_km_per_s": 3.0, "lifetime_ps": 29, "percent_of_heat": 5.4}, {"branch": 2, "at": "q = (0, 1/11, 1/3)", "equivalent_wavevectors": 6, "frequency_cm-1": 23, "speed_km_per_s": 3.5, "lifetime_ps": 19, "percent_of_heat": 5.2}, {"branch": 3, "at": "q = (1/11, 0, 0)", "equivalent_wavevectors": 6, "frequency_cm-1": 26, "speed_km_per_s": 4.4, "lifetime_ps": 9.6, "percent_of_heat": 3.9}, {"branch": 1, "at": "q = (0, 1/11, 1/3)", "equivalent_wavevectors": 6, "frequency_cm-1": 16, "speed_km_per_s": 2.4, "lifetime_ps": 23, "percent_of_heat": 3.0}, {"branch": 3, "at": "q = (0, 0, 1/3)", "equivalent_wavevectors": 2, "frequency_cm-1": 30, "speed_km_per_s": 3.6, "lifetime_ps": 17, "percent_of_heat": 2.2}, {"branch": 1, "at": "q = (1/11, 1/11, 0)", "equivalent_wavevectors": 6, "frequency_cm-1": 18, "speed_km_per_s": 2.2, "lifetime_ps": 20, "percent_of_heat": 1.7}, {"branch": 2, "at": "q = (1/11, 0, 1/3)", "equivalent_wavevectors": 6, "frequency_cm-1": 35, "speed_km_per_s": 4.1, "lifetime_ps": 4.1, "percent_of_heat": 1.5}], "heat_capacity_weighted_anharmonic_linewidth_percent_of_frequency": 6.1, "that_linewidth_without_four_phonon_scattering_percent": 2.9, "cubic_forces_at_classical_thermal_displacements_percent_of_harmonic": 17, "four_phonon_percent_of_heat_carrying_phonons_scattering": 31, "tunnelling_percent_of_conductivity": 20}, "ground_state": {"method": "r²SCAN", "program": "dft", "energy_above_hull_meV_per_atom": 0, "magnetic_order": "none"}, "notes_on_the_results": {"notes": ["The conductivity would be 54% higher without four-phonon scattering, and unchanged in the relaxation-time approximation.", "Our own correction for the longest sound waves, which phono3py's mesh samples poorly, gives 11% of the conductivity.", "The grains' walls are taken to scatter every phonon. The conductivity in grains includes 0.37 W/(m K) of tunnelling, which was calculated again with the walls' scattering added to the modes' widths. The values by axis within one grain include tunnelling.", "Tunnelling isn't calculated again for the mean values without four-phonon scattering and with one isotope of each element, but is held at 0.37 W/(m K).", "By the fitted force constants, the lowest optical mode at Γ is 97 cm⁻¹, with 100% of its kinetic energy on F; and the lowest mode of the waves that double the cell, at q = (0, 1/2, 1), is 41 cm⁻¹, moving the atoms mostly perpendicular to c, with 47% of its kinetic energy on F, 35% on Ge and 17% on Ca. A mode can be low because its atoms are heavy, so these shares needn't show which atom is held most loosely.", "At 300 K its phonons are strongly damped. Heat then also shifts their frequencies, which is left out, and can change the value by a third or more.", "A separate calculation of its harmonic spectrum, by frozen waves, found no imaginary mode at its own wavevectors."]}, "run_times": {"this_property": ["Drawing of randomly displaced supercells: 1 s on 4 vCPUs (AMD EPYC).", "r²SCAN single point, 174 runs: from 8 s (24 atoms, 9 k-points) to 32 s (40 atoms, 12 k-points) on 4 vCPUs (Intel Xeon), summing to 53 min.", "r²SCAN DFPT permittivity and Born charges with their ground state (8 atoms, 98 k-points, further k-points of its own for the field's response): 6 s on 16 vCPUs (Intel Xeon).", "phono3py and FourPhonon, phonon Boltzmann transport with three-phonon scattering and randomly sampled four-phonon processes, after a fit of force constants to given forces (8 atoms, 1,089 three-phonon q-points): 2.9 min on 16 vCPUs (Intel Xeon).", "Together these used 4.3 vCPU-hours."]}}